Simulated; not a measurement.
{"formula": "RbBe2PuCl8", "space_group": "R-3", "property": "magnetic ground state among collinear orders", "method": {"name": "r²SCAN+U (U = 1 eV on Pu)", "program": "dft", "known_error": "Our tests don't give its error for the magnetic order of a compound of Np or Pu, and it can choose the wrong order, or give one to a crystal that really has none."}, "notes": ["The moments are spins alone, and a site's is that within a sphere whose radius is about 0.4 of its atom's shortest bond.", "The values with spin–orbit coupling rest on a further run, with no atom moved and the spins started along c. All the others leave it out. A small change in an actinide's spin doesn't show that the coupling matters little.", "The moments on plutonium are the spins alone, without the orbital moment, which opposes the spin and is usually as large or larger. The real moments on plutonium, and their order, may be quite different, or they may vanish. With five 5f electrons plutonium's real moment is about 1 μB at most, and with six it is zero, so a larger spin here doesn't mean a larger real moment.", "With spin–orbit coupling a gap in r²SCAN+U is usually too narrow, so it needn't be nearer the real one than the gap without."], "caution": "Some of these results are doubtful; see the notes after them.", "values": {"magnetic_order": "ferromagnetic", "kind_of_order_is_decided_in_this_method": false, "net_moment_μB_per_formula_unit": 5.0, "magnetisation_T": 0.19, "site_moments_μB": {"Pu": 4.74}, "with_spin_orbit": {"sizes_of_spin_moments_μB": {"Pu": 4.58}, "net_spin_moment_μB_per_formula_unit": 4.86}, "without_it_on_the_same_k_points": {"sizes_of_spin_moments_μB": {"Pu": 4.74}, "net_spin_moment_μB_per_formula_unit": 5.0}, "list_of_orders": [{"order": "parallel spins", "energy_meV_per_magnetic_atom": 0}, {"order": "spins opposed in 2/3 of the Pu–Pu pairs at 6.22 Å and none at 9.98 Å", "energy_meV_per_magnetic_atom": 0.2}, {"order": "spins opposed in 2/3 of the Pu–Pu pairs at 6.22 Å and all at 9.98 Å", "energy_meV_per_magnetic_atom": 0.3}, {"order": "spins opposed in none of the Pu–Pu pairs at 6.22 Å and all at 9.98 Å", "energy_meV_per_magnetic_atom": 0.4}]}, "structure": {"cell": {"a": 6.22, "c": 27.973}, "sites": [["Rb", "3a", 0, 0, 0], ["Be", "6c", 0, 0, 0.2525], ["Pu", "3b", 0, 0, 0.5], ["Cl", "6c", 0, 0, 0.3215], ["Cl", "18f", 0.0117, 0.3162, 0.7744]], "relaxed_in": "r²SCAN+U (U = 1 eV on Pu)", "starting_structure": "a calculated one from the Alexandria database"}, "ground_state": {"method": "r²SCAN+U", "program": "dft", "energy_above_hull_meV_per_atom": 38}, "notes_on_the_results": {"notes": ["By their coarse meshes of k-points, the list's energies can be several meV off.", "The lowest orders that were compared lie within 1 meV per magnetic atom of each other, so in this method the crystal would order only below about 10 K, if at all, unless other pairs of spins couple more strongly.", "The magnetic order is undecided, since the lowest states are too close to rank with confidence. One of them has opposed spins and no net moment, and the values are for another.", "This is the lowest state found from 11 collinear starts. The list's distances and energies, per Pu, are from rougher runs with fewer k-points, on the structure relaxed from parallel spins. With the full k-points, and relaxed only where that promised a gain, the best other state lies 0.1 meV per Pu higher.", "An order of the f orbitals strains the crystal by up to 0.3% and shifts atoms by up to 0.01 Å, which is averaged out in the structure that is given. Before that averaging, Pu has 6 Cl (4 at 2.74 and 2 at 2.77 Å).", "The electrons with a U may settle in several states, and this is the lowest that a search found in this cell. The orbitals with a U have less symmetry than the starting structure, and the atoms were free to follow."]}}